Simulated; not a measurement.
{"formula": "TiV6Al2", "space_group": "C2/m", "property": "magnetic ground state among collinear orders", "method": {"name": "r²SCAN", "program": "dft", "known_error": "On metals of V to Ni other than oxides and halides in our tests, it told rightly whether a magnet has a net moment or is an antiferromagnet in 82 of 96, made strong magnets' net moments 14% too large on average, and gave moments to 13 of 22 that have no magnetic order. Its competing phases and elements may have used any of our builds. Put on one zero, their energies agreed within 0.13 meV per atom in nine of ten, but about one magnetic run in fifty ended in another state."}, "notes": ["The moments are spins alone, and a site's is that within a sphere whose radius is about 0.4 of its atom's shortest bond.", "A label such as V1 counts that element's sites, in the structure's order.", "Plain r²SCAN's moments in the antiferromagnetic metals that we tested were about right where the measured ones are large, but 1 to 2 μB too high where those are about 2 μB or less. Plain r²SCAN also gives moments, small or large, to many metals that have no magnetic order.", "r²SCAN's large moments on V made several metals' volumes over 5% too large in our tests."], "caution": "Some of these results are doubtful; see the notes after them.", "values": {"magnetic_order": "antiferromagnetic", "kind_of_order_is_decided_in_this_method": true, "net_moment_μB_per_formula_unit": 0.0, "site_moments_μB": {"Ti": [0.66, -0.66], "V1": [0.72, -0.72], "V2": [1.61, -1.61], "V3": [1.35, -1.35]}, "list_of_orders": [{"order": "the ground state's order (spins opposed in all of the V1–V3 pairs at 2.55 Å, all of the V2–V3 pairs at 2.55 Å and none of the V3–V3 pairs at 2.61 Å)", "energy_meV_per_magnetic_atom": -90}, {"order": "spins opposed in none of the V1–V3 pairs at 2.55 Å, all of the V2–V3 pairs at 2.55 Å and none of the V3–V3 pairs at 2.61 Å", "energy_meV_per_magnetic_atom": -44}, {"order": "spins opposed in half of the V1–V3 pairs at 2.55 Å, all of the V2–V3 pairs at 2.55 Å and none of the V3–V3 pairs at 2.61 Å", "energy_meV_per_magnetic_atom": -44}, {"order": "parallel spins (0.2 μB on Ti and 0.5 μB on only 1/3 of the V)", "energy_meV_per_magnetic_atom": 0}]}, "structure": {"cell": {"a": 12.581, "b": 4.364, "c": 5.156, "beta": 112.31}, "sites": [["Ti", "2a", 0, 0, 0], ["V", "4i", 0.2328, 0, 0.1329], ["V", "4i", 0.3388, 0, 0.6796], ["V", "4i", 0.4471, 0, 0.2274], ["Al", "4i", 0.1177, 0, 0.571]], "relaxed_in": "r²SCAN", "starting_structure": "a calculated one from the Alexandria database"}, "ground_state": {"method": "r²SCAN", "program": "dft", "energy_above_hull_meV_per_atom": 79}, "notes_on_the_results": {"notes": ["By their coarse meshes of k-points, the list's energies can be several meV off.", "Spins are opposed in all of the V1–V3 pairs at 2.55 Å and in all of the V2–V3 pairs at 2.55 Å.", "This is the lowest state found from 56 collinear starts. The list's distances and energies, per V, are from rougher runs with fewer k-points, on one structure close to the final one. With the two compared states relaxed and with the full k-points, this state lies 47 meV per V below the state without moments. The list leaves out further states, from −27 up."]}}